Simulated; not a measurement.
{"film": "amorphous In₂O₃", "defect": "an oxygen vacancy", "series": "Oxygen vacancies in amorphous In₂O₃, from site to site", "method": "Plane-wave PAW DFT in our DFT code, at the one k-point (¼, ¼, ¼) and at the film's own fixed lattice. r²SCAN found the structures, with the middle of a smooth cutoff at 330 eV in the searches and then at 540 eV. HSE06, DD-PBE0 and HISS are single points at those structures, at 510 eV. DD-PBE0 has 1/ε∞ = 0.243 of exact exchange, by the film's calculated ε∞, and HISS is a double range-separated hybrid. An even number of electrons was relaxed without spin, and then tested for a lower magnetic state in r²SCAN, but in the hybrids only at saddles with a narrow gap. \"HSE06, relaxed\" is no single point, but has each structure converged again in HSE06. At each charge DFT relaxed starting structures about the site, and for a full shell that stayed there a learned potential proposed more. The lowest form at the site was taken, which needn't be the lowest in the cell. Where hops were searched, it then settled, step by step, into any lower minimum that it reaches with its electrons kept, either over less than 0.2 eV or, if that minimum is no hop away, by a way no higher than its lowest hop. Values are for the settled form unless they say otherwise. A vacancy lies at that O site of the perfect film which is left over when all O are matched to those by the least movement, so it can move while trapped electrons stay on some of the same metals. An ionised one often settles at another site, and its main level then includes that move. Annealing, which wasn't done, would let an ionised one find lower sites and the glass close up further about it, and so raise its levels. A formation energy has the Fermi level at the conduction edge, counts O from ½O₂ and H from ½H₂ at rest, and has Kumagai and Oba's correction for a charge's images. A level (q/q′) is the Fermi level at which those charges tie. Levels are counted from the same method's conduction edge in the perfect cell, with its atoms at rest, so a negative one is in the gap and a positive one in the band. That edge is at Γ, from a 2×2×2 mesh. Electrons that spread over more than a quarter of the atoms are the band's, and give no value. Atoms' shares and charges, lengths and harmonic wavenumbers are r²SCAN's. A free energy adds the ideal gas and three modes for each atom that comes or goes, and no other change in the film's vibrations or edges. To see whether the glass itself had relaxed, each full shell's form was undone, with any missing O put back in the best of up to 25 holes. A form one hop away wasn't, and may include such a gain. It's the end of one of the lowest few hops, and others may end lower. In, Ga and Zn count as bonded to O within 2.65, 2.35 and 2.5 Å, and to H within 2.45, 2.2 and 2.25. A bond to O is broken or made if it passes that by 0.15 Å on both sides. Coordinates are in Å from the O, the vacant site, the H or the middle of two H.", "film's_making": "The film is modelled by 7 cubic, periodic and stoichiometric cells of 180 atoms, with no surface and no hydrogen of their own. A learned potential cooled each from a melt, at 30 K/ps from 1,900 to 700 K, at no pressure. Most compositions were cooled more slowly, but those like this one then tend to crystallise. 5 more of this film's cells were dropped for beginning to crystallise. r²SCAN relaxed the cells to zero pressure, though a cube keeps a shear stress of about 1 GPa, and aged them: it put a vacancy (neutral, and +2) or a proton at each O, or a hydride beside each metal atom, relaxed, undid that and relaxed again, and kept any form that was over 0.04 eV lower with no O–O or metal–metal bond. A wider search can still find lower ones. A sputtered or ALD film isn't made so, and its structure may differ.", "known_errors": "At 34 sites r²SCAN's search was repeated with twice the effort and another seed. Of their 60 forms, 49 kept their energy within 0.05 eV. Seven came out lower, by up to 0.4 eV (about 30% of r²SCAN's gap), and four higher, by up to 0.75. Forms in five compositions were relaxed again in cells eight times as large, in r²SCAN at the lower cutoff and with no new search. Some bare vacancies then gave their electrons to the band, and fell by 0.4 to 1.5 eV (30% of r²SCAN's gap or more), so the small cell can hold forms that a film wouldn't. They were all three neutral ones whose filled level lay within 0.3 eV of the conduction edge, three of 13 from there to 0.7, and seven of nine at +1 within 0.6, but none of 13 deeper forms. With electrons kept at the defect, 39 levels moved by 0.05 eV (root mean square; 4% of that gap), and 81 formation energies by 0.06, but 20 others, in which more than five atoms move over 0.5 Å, by 0.18 (15%). At the same structures, 16 r²SCAN levels differed in VASP by 0.04 eV, and 40 formation energies by 0.07 (root mean squares; 3 and 5% of the gap). From each method's conduction edge, 29 levels lay on average 0.57 eV higher in r²SCAN than in the RPA with G₀W₀'s edge, and 0.40 higher in HSE06 (19 and 14% of G₀W₀'s gap). DD-PBE0's and HISS's differed from the RPA's by 2 and 5% of it (root mean squares), though their gaps are 17% wider. Where the ionised vacancy barely stays at its site, how far it settles depends on the search. ", "lab_check": "We found no measured thermodynamic level or formation energy of this defect in an amorphous film, so those and their trends with composition are unchecked. In crystalline ZnO, each method makes the vacancy deep, with no stable +1 charge, as is observed. Its filled level's depth there was 32% (1.0 eV) less than its absorption peak's energy in HSE06, which misses our bar of 0.8 eV, and 9 to 11% less in DD-PBE0 and HISS. With no bar set, 53 neutral vacancies' filled levels in amorphous InGaZnO₄ were compared with the mean optical depths of states in two sorts of transistor, which were put down to vacancies only by comparison with DFT. On average HSE06's were 17 and 31% too shallow, DD-PBE0's 36 and 13% too deep, and HISS's within 15%. HSE06's gap of amorphous InGaZnO₄ is 21% under measured ones, and DD-PBE0's and HISS's are 8 to 9% over.", "cell": {"atoms": "In72 O108", "side_Å": 13.46, "film's_density_g/cm³": 6.77}, "site": "cell 3, site 75 (In4), an O that was chosen at random, apart from its cell's others", "that_O_in_the_perfect_film": {"its_metals_(and_how_many_O_each_has)": "In at 2.15 Å (5 O), In at 2.23 Å (5 O), In at 2.24 Å (6 O), In at 2.24 Å (5 O)", "Bader_charge_e": -1.31, "electron's_potential_energy_over_the_mean_at_O_eV": -0.22, "atoms_within_3.5_Å_xyz": "O 0.00 0.00 0.00; In -0.22 -0.68 -2.02; In 0.65 2.06 -0.54; In 1.97 -0.81 0.69; In -1.09 -0.10 1.95; O 0.91 -0.43 2.45; O -0.88 1.51 -2.02; O 2.52 1.33 0.23; In -2.48 1.49 -0.66; O 1.49 0.41 -2.60; O -2.21 -1.83 1.14; O 1.08 -2.87 0.56; O -2.60 1.23 1.36; O -0.64 3.31 0.49; O -2.03 -1.49 -2.39"}, "cell's_gap_eV": {"r²SCAN": 0.95, "HSE06": 1.92, "DD-PBE0": 2.54, "HISS": 2.86, "HSE06, relaxed": 2.01}, "calculated_static_permittivity_in_the_correction": 15.9, "charges": [{"charge": "+2", "starting_structures": "26, of which 6 went to another place or bonding", "has_settled_at_another_O_site": {"its_metals_(and_how_many_O_each_has)": "In at 2.09 Å (4 O), In at 2.20 Å (5 O), In at 2.29 Å (5 O), In at 2.31 Å (6 O)", "Bader_charge_e": -1.28, "electron's_potential_energy_over_the_mean_at_O_eV": -0.06}, "from_the_chosen_site_Å": 2.67, "film's_change": {"furthest_move": "In by 1.49 Å", "move_over_0.5_Å": "6 In and 12 O", "bonds_broken": "9 In–O", "bonds_made": "11 In–O"}, "atoms_within_3.5_Å_xyz": "O 0.37 -0.93 1.09; In 1.65 0.72 1.25; In -1.47 -0.33 1.77; In 0.58 -2.16 -0.70; O 2.33 -0.98 -0.70; O -2.04 1.42 0.85; In 1.67 0.54 -2.00; O 0.24 -1.00 -2.58; O 2.11 1.84 -0.38; O 0.38 1.74 2.56; O -1.64 1.56 -2.37; O -1.15 -3.08 -0.40", "formation_energy_eV": {"r²SCAN": 1.22, "HSE06": 1.27, "DD-PBE0": 1.82, "HISS": 2.35, "HSE06, relaxed": 1.33}, "of_which_the_images'_correction_in_r²SCAN_eV": 0.28, "formation_energy_at_the_chosen_site,_before_it_settles_eV": {"r²SCAN": 1.36, "HSE06": 1.42, "DD-PBE0": 1.98, "HISS": 2.5, "HSE06, relaxed": 1.37}}, {"charge": "+1", "starting_structures": "3, of which 3 gave electrons to the conduction band", "no_form": "r²SCAN found none here, and the hybrids weren't tried."}, {"charge": "0", "starting_structures": "71, of which 52 gave electrons to the conduction band and 9 went to another place or bonding", "trapped_electrons": {"of_the_highest_filled_level": "In with 3 O has 22% (and gains 0.65 e), In with 5 O has 6% (and gains 0.19 e)", "closest_of_those_metals": "In–In at 3.05 Å, against 3.49 in the perfect film"}, "film's_change": {"furthest_move": "In by 1.47 Å", "move_over_0.5_Å": "4 In and 8 O", "bonds_broken": "7 In–O", "bonds_made": "10 In–O"}, "atoms_within_3.5_Å_xyz": "In -0.27 -0.63 -1.62; O -0.62 1.46 -1.19; In 1.94 -0.84 0.47; O 0.84 -0.49 2.21; O 2.38 1.37 0.20; In -2.43 1.51 -0.23; In 0.81 2.89 -0.40; In -0.51 0.93 2.91; O -2.23 -1.84 1.12; O 1.16 -2.94 0.43; O -2.33 1.36 1.79; O 0.88 0.19 -3.14; O -1.96 -1.39 -2.53", "trapped_electrons'_Kohn–Sham_level_eV": {"r²SCAN": 0.13, "HSE06": -0.14, "DD-PBE0": -0.69, "HISS": -0.37, "HSE06, relaxed": -0.38}, "formation_energy_eV": {"r²SCAN": 2.76, "HSE06": 2.71, "DD-PBE0": 2.74, "HISS": 3.36, "HSE06, relaxed": 2.71}}], "level_(+2/0)_from_the_conduction_edge_eV": {"r²SCAN": 0.77, "HSE06": 0.72, "DD-PBE0": 0.46, "HISS": 0.5, "HSE06, relaxed": 0.69}, "stable_charge_at_the_conduction_edge,_before_any_hop": {"r²SCAN": "+2", "HSE06": "+2", "DD-PBE0": "+2", "HISS": "+2", "HSE06, relaxed": "+2"}, "those_methods_agree_on_it": true, "levels_with_every_charge_at_the_chosen_site_eV": {"(+2/0)": {"r²SCAN": 0.7, "HSE06": 0.65, "DD-PBE0": 0.38, "HISS": 0.43, "HSE06, relaxed": 0.67}}, "notes": ["At charge +2, the film doesn't go back once the defect is undone, but in r²SCAN stays 0.18 eV over where it began.", "At charge 0, in r²SCAN and HSE06, the highest filled level lies over the conduction edge or within 0.3 eV of it, so in a larger cell the band may take its electrons.", "At charge 0, r²SCAN's search found a way under 0.2 eV high on which it gives electrons to the conduction band.", "At charge 0, the first starts gave no form, so further ones moved metals or an O by 1 to 3 Å, and how fast this one arises is unknown.", "At charge 0, the film doesn't go back once the defect is undone, but in r²SCAN stays 0.18 eV over where it began."], "note_on_the_runs": "A run of rough relaxations has up to four, with the time of all and the steps of the longest.", "run_times": ["rough r²SCAN relaxations of a search, in our DFT code, 30 runs (179 to 180 atoms): 66 to 738 s each on 8 vCPUs (AMD EPYC, Intel Xeon).", "relaxations with a learned potential, and not DFT, 2 runs (179 atoms): 9 to 11 s each on one shared H100.", "rough r²SCAN relaxations of a search, in our DFT code, 22 runs (179 to 180 atoms): 136 to 2,194 s each on 4 vCPUs (AMD EPYC, AMD EPYC 9755, Intel Xeon).", "r²SCAN relaxation and single point, in our DFT code, 5 runs (179 to 180 atoms): 275 to 940 s each on 8 vCPUs (AMD EPYC, AMD EPYC 9755).", "single points in HSE06, DD-PBE0, HISS, with the search for lower states, in our DFT code, 3 runs (179 to 180 atoms): 47 to 49 s each on one H200.", "HSE06 relaxation and single point, in our DFT code, 3 runs (179 to 180 atoms): 21 to 25 s each on one H200.", "single points in HSE06, DD-PBE0, HISS, with the search for lower states, in our DFT code (179 atoms): 47 s on one H100.", "HSE06 relaxation and single point, in our DFT code (179 atoms): 24 s on one H100.", "the molecule O₂ in each method, in our DFT code (2 atoms): 53 s on one H200.", "r²SCAN force constants by finite differences, in our DFT code (180 atoms): 362 s on 8 vCPUs (AMD EPYC).", "r²SCAN relaxation and single point, in our DFT code (180 atoms): 14 s on one H200.", "single points in r²SCAN, HSE06, DD-PBE0, HISS, with the search for lower states, in our DFT code (180 atoms): 130 s on one H200.", "single points in HSE06, with the search for lower states, in our DFT code (180 atoms): 45 s on one H200."]}